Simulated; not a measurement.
{"formula": "Ag5Ge", "space_group": "Cmmm", "property": "plasma frequency and Fermi velocity", "method": {"name": "r²SCAN", "program": "The DFT code and BoltzTraP2 26.3.1", "known_error": "In our tests on 28 metals, its plasma frequencies missed the measured ones by 13% in the median and were mostly too high, most of all in the magnets Fe and FeSn, at 1.7 and 2.6 times the measured."}, "notes": ["BoltzTraP2 interpolated the bands from 840 irreducible k-points. The sums over the Fermi surface are at 300 K, without spin–orbit coupling. The plasma frequency is Drude's, unscreened. All electrons are taken to have one mean free path λ, which isn't calculated. Correlations that make electrons heavier are left out."], "structure": {"cell": {"a": 4.155, "b": 12.109, "c": 4.13}, "sites": [["Ag", "2a", 0, 0, 0], ["Ag", "4i", 0, 0.3329, 0], ["Ag", "4j", 0, 0.165, 0.5], ["Ge", "2c", 0.5, 0, 0.5]], "relaxed_in": "r²SCAN", "starting_structure": "a calculated one from the Alexandria database"}, "values": {"plasma_frequency_eV": 6.76, "rms_fermi_velocity_1e5_m_per_s": 10.2, "resistivity_times_mean_free_path_1e-16_ohm_m2": 11.3, "lowest_plasma_frequency_eV": 6.43, "highest_plasma_frequency_eV": 7.21, "resistivity_times_mean_free_path_along_best_axis_1e-16_ohm_m2": 10.2, "resistivity_times_mean_free_path_along_worst_axis_1e-16_ohm_m2": 12.3}, "ground_state": {"method": "r²SCAN", "program": "dft", "energy_above_hull_meV_per_atom": 100, "magnetic_order": "none"}, "notes_on_the_results": {"notes": ["The plasma frequency is 7.21 eV along a, 6.61 along c and 6.43 along b, with a root mean square of 6.76. On their own k-mesh, these sums have 0.29 states per eV and atom at the Fermi level.", "The resistivity times λ is 10.2 × 10⁻¹⁶ Ω m² along a, 11.8 along c and 12.3 along b, with a harmonic mean of 11.3."]}, "run_times": {"this_property": ["r²SCAN single point with band energies (6 atoms, 400 k-points, bands at 132 k-points): 13 s on 4 vCPUs (AMD EPYC).", "r²SCAN single point with band energies, 4 runs (6 atoms, 400 k-points): from 9 s (bands at 320 k-points) to 12 s (bands at 840 k-points) on 16 vCPUs (AMD EPYC), summing to 41 s.", "BoltzTraP2, band interpolation and Boltzmann transport, 3 runs (6 atoms): from 7 s (3 bands, 132 irreducible k-points) to 13 s (5 bands, 840 irreducible k-points) on 4 vCPUs (AMD EPYC), summing to 32 s.", "Together these used 14 vCPU-minutes."]}}